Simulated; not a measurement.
{"film": "amorphous InGaZnO₄ of low density (5.24 g/cm³)", "defect": "one added H", "series": "Added H atoms in amorphous InGaZnO₄ of low density (5.24 g/cm³), from site to site", "method": "Plane-wave PAW DFT in our DFT code, at the one k-point (¼, ¼, ¼) and at the film's own fixed lattice. r²SCAN found the structures, with the middle of a smooth cutoff at 330 eV in the searches and then at 540 eV. HSE06, DD-PBE0 and HISS are single points at those structures, at 510 eV. DD-PBE0 has 1/ε∞ = 0.307 of exact exchange, by the film's calculated ε∞, and HISS is a double range-separated hybrid. An even number of electrons was relaxed without spin, and then tested for a lower magnetic state in r²SCAN, but in the hybrids only at saddles with a narrow gap. \"HSE06, relaxed\" is no single point, but has each structure converged again in HSE06. At each charge DFT relaxed starting structures about the site, and for a full shell that stayed there a learned potential proposed more. The lowest form at the site was taken, which needn't be the lowest in the cell. Where hops were searched, it then settled, step by step, into any lower minimum that it reaches with its electrons kept, either over less than 0.2 eV or, if that minimum is no hop away, by a way no higher than its lowest hop. Values are for the settled form unless they say otherwise. H was searched throughout one sphere, of radius 3.5 Å about an O, so its forms lie at different places. At +1 it's a hydroxyl. At −1 it was searched as H⁻ on metal, and separately as a hydroxyl beside two electrons that metals trap within 4.2 Å of the H, and a level takes the lower of those in each method unless it says otherwise. That second search mostly began by drawing two metals together as the O between them made way. It had no learned potential, hops or settling, so how fast its form arises is unknown, and charge 0 wasn't started from it. A hop moves an O or H by over 1.5 Å to another site, or changes what an H is bonded to. It keeps any trapped electrons at every minimum and saddle on its way, and in r²SCAN has a barrier back of at least 0.15 eV. Its barrier is r²SCAN's highest saddle over the start, with no zero-point energy or correction for images. Where it has several, those within 0.1 eV of that one were tested too, and some lower ones, as where its prefactor is large. Its rate adds the waiting time over any of them that lengthens the wait by a quarter or more in some method. An untested one may still be the slowest. A rate is along that one way, and counts no time in any minimum but the start. A hop's end may fall further. A single hop may be undone, so these aren't the activation energies of diffusion. Climbing-image nudged elastic bands (NEBs) ran towards the likeliest neighbouring minima. A saddle was sought at each hump, and any that converged was relaxed down both sides, until saddles, or NEBs with no hump, joined the two ends, or a few rounds had run. The lowest hops found are given, with each sort of end in turn. Rates are from harmonic transition-state theory with quantum modes and no thermal expansion, times Skodje and Truhlar's tunnelling factor for a parabolic barrier. A prefactor is one saddle's rate divided by exp(−barrier/kT), so it includes the zero-point energy, which the barrier leaves out. Every method's rate has r²SCAN's prefactor, in which any other mode within 15 cm⁻¹ of zero counts as 15. The modes are the whole cell's, at the lower cutoff. Structures and charges are r²SCAN's. In, Ga and Zn count as bonded to O within 2.65, 2.35 and 2.5 Å, and to H within 2.45, 2.2 and 2.25. A bond to O is broken or made if it passes that by 0.15 Å on both sides. Coordinates are in Å from the O, the vacant site, the H or the middle of two H.", "film's_making": "The film is modelled by 8 cubic, periodic and stoichiometric cells of 168 atoms, with no surface and no hydrogen of their own. A learned potential cooled each from a melt, at 10 K/ps from 1,900 to 700 K, in a swollen box that it then released, which left it less dense, with wider voids. r²SCAN relaxed the cells to zero pressure, though a cube keeps a shear stress of about 1 GPa, and aged them: it put a vacancy (neutral, and +2) or a proton at each O, or a hydride beside each metal atom, relaxed, undid that and relaxed again, and kept any form that was over 0.04 eV lower with no O–O or metal–metal bond. A wider search can still find lower ones. A sputtered or ALD film isn't made so, and its structure may differ.", "known_errors": "At 34 sites r²SCAN's search was repeated with twice the effort and another seed. Of their 50 lowest barriers, 37 stayed within 0.05 eV. The rest moved by a median of 24%, and three several-fold, mostly as the defect began in another form. At the full cutoff and with opposite finite differences, 12 hops' r²SCAN prefactors moved by 0.08 of a decade (root mean square; 20%), but the harmonic approximation itself wasn't tested. Converged again in cells eight times as large, in r²SCAN at the lower cutoff, 61 barriers moved by 0.10 eV (root mean square; 12% of their mean), and most where the defect rearranges the film widely. Nine more had saddles whose filled level lay over r²SCAN's conduction edge or within 0.3 eV of it, and at least four of those ionised. Even with their electrons kept at the defect, the nine fell by 25% on average (17% in HSE06 at those structures), and two by over 75%. At the same structures, 31 r²SCAN barriers differed in VASP by 0.05 eV (root mean square; 6%). Against the RPA at the same structures, 36 barriers of defects with H were on average 12% lower in r²SCAN, and 7 to 8% in HSE06 and DD-PBE0, while HISS's scattered by 12%. For 24 of bare vacancies, the root mean square difference was 5% in HSE06 and DD-PBE0, 10% in r²SCAN and 14% in HISS. ", "lab_check": "We found no measurement of single hops in a film, or of H⁻'s, so only H⁺'s long-range diffusion was tested. For H⁺ in crystalline In₂O₃, HSE06's diffusivity at 450 °C was 6 times the measured one, within our bar of 30 times, but its activation energy was 44% (0.21 eV) too high, which misses our bar of 25%. In amorphous InGaZnO₄, HSE06's diffusivity (a geometric mean of eight cells) was off from four measured ones by a factor of 12 (from the logarithms' root mean square), within the bar of 30, being about 12 times too low at 100 °C and 19 times too high at 400. Its activation energy was 54% (0.44 eV) over the slope through those four, which misses the bar of 25%, and the other methods' were 46 to 68% over. The search was widened after the first comparison, in which HSE06 had a factor of 14 and 61%. The four are from one study, by way of a later paper's figure, of films rich in H whose ratio we took to be 1:1:1, and don't lie on one line: deuterium's slope up to 200 °C is 0.89 eV, and H's from 300 °C is 1.29. In crystalline ZnO, where we set no bar as measured slopes disagree, HSE06's diffusivity at 300 °C was about 85 times two measured ones, which traps may lower. Models of films' anneals and transistors' drift that were built on like calculations have missed their tests against measurements.", "cell": {"atoms": "In24 Ga24 Zn24 O96", "side_Å": 13.34, "film's_density_g/cm³": 5.24}, "site": "cell 8, site 75, an O that was chosen at random, apart from its cell's others", "charges": [{"charge": "+1", "start": {"hydrogen_is": "a hydroxyl", "hydrogen": [{"nearest_O_Å": 0.997, "next_O_Å": 1.76, "between_those_O_Å": 2.73, "nearest_O's_metals": "Ga at 1.86 Å (4 O), Ga at 1.93 Å (4 O)", "Bader_charge_e": 0.64}]}, "search": "17 relaxations at neighbouring places, 23 NEBs and 21 saddles", "hops": [{"hop": "the proton moves to another O", "saddles_on_the_way": 2, "H_moves_Å": [3.77], "film's_change": {"furthest_move": "Zn by 1.40 Å", "move_over_0.5_Å": "2 Zn and 5 O", "bonds_broken": "2 In–O, 1 Ga–O and 2 Zn–O", "bonds_made": "2 In–O, 1 Ga–O and 4 Zn–O"}, "saddle": {"its_unstable_mode_moves_most": "H", "hydrogen": [{"nearest_O_Å": 1.243, "next_O_Å": 1.29, "between_those_O_Å": 2.37, "nearest_O's_metals": "Ga at 1.85 Å (4 O), Ga at 1.89 Å (4 O)", "Bader_charge_e": 0.61}], "atoms_within_3.5_Å_of_the_moving_H_xyz": "H 0.00 0.00 0.00; O -0.14 0.41 -1.17; O 0.92 -0.01 0.91; Ga 1.66 0.55 -0.76; Zn 0.58 0.56 2.82; Ga -0.75 -0.04 -2.90; O 2.50 -0.81 -1.66; O -2.97 0.48 0.88; Zn -2.72 1.41 -0.77; Zn 2.60 -0.92 1.67; O -0.85 1.80 2.53; O 2.78 1.92 -0.43", "imaginary_wavenumber_cm⁻¹": 1448}, "end": {"hydrogen_is": "a hydroxyl", "hydrogen": [{"nearest_O_Å": 0.967, "next_O_Å": 2.65, "between_those_O_Å": 2.75, "nearest_O's_metals": "Ga at 1.91 Å (4 O), Zn at 2.09 Å (4 O), Zn at 2.21 Å (5 O)", "Bader_charge_e": 0.59}]}, "end_over_the_start_eV": {"r²SCAN": 0.18, "HSE06": 0.24, "DD-PBE0": 0.23, "HISS": 0.23, "HSE06, relaxed": 0.24}, "barrier_eV": {"r²SCAN": 1.57, "HSE06": 1.63, "DD-PBE0": 1.65, "HISS": 1.71, "HSE06, relaxed": 1.63}, "barrier's_range_across_methods": {"eV": 0.14, "percent_of_their_mean": 8}, "zero-point_change_eV": -0.13, "rates": {"100 °C": {"prefactor_THz": 3700.0, "log10_of_the_rate_per_second": {"r²SCAN": -5.7, "HSE06": -6.4, "DD-PBE0": -6.7, "HISS": -7.5, "HSE06, relaxed": -6.4}, "range_in_decades": 1.8, "H's_rate_over_D's": 12.0}, "250 °C": {"prefactor_THz": 410.0, "log10_of_the_rate_per_second": {"r²SCAN": -0.5, "HSE06": -1.1, "DD-PBE0": -1.3, "HISS": -1.8, "HSE06, relaxed": -1.1}, "range_in_decades": 1.3, "H's_rate_over_D's": 3.7}, "400 °C": {"prefactor_THz": 180.0, "log10_of_the_rate_per_second": {"r²SCAN": 2.5, "HSE06": 2.1, "DD-PBE0": 1.9, "HISS": 1.5, "HSE06, relaxed": 2.1}, "range_in_decades": 1.0, "H's_rate_over_D's": 2.6}}}, {"hop": "the proton moves to another O", "saddles_on_the_way": 2, "H_moves_Å": [1.86], "film's_change": {"furthest_move": "O by 0.72 Å", "move_over_0.5_Å": "2 O", "bonds_broken": "1 In–O", "bonds_made": "1 In–O"}, "saddle": {"its_unstable_mode_moves_most": "H", "hydrogen": [{"nearest_O_Å": 1.192, "next_O_Å": 1.32, "between_those_O_Å": 2.35, "nearest_O's_metals": "Ga at 1.95 Å (4 O), Ga at 1.98 Å (4 O), Zn at 2.09 Å (4 O)", "Bader_charge_e": 0.62}], "atoms_within_3.5_Å_of_the_moving_H_xyz": "H 0.00 0.00 0.00; O -0.84 -0.32 -0.79; O 1.31 -0.04 0.12; Ga 0.91 -0.79 -1.53; O -0.50 2.47 0.35; Zn -1.72 1.34 1.50; Ga -2.51 0.61 -1.30; Zn -2.03 -2.03 -0.67; Ga 2.78 -0.19 1.19; O 1.20 -2.57 -1.65; O -1.68 -0.03 2.85; O 1.45 0.11 -2.98; O -1.86 -2.58 1.20; Zn -0.73 3.02 -1.45; O -3.29 1.07 0.39", "imaginary_wavenumber_cm⁻¹": 1209}, "end": {"hydrogen_is": "a hydroxyl", "hydrogen": [{"nearest_O_Å": 0.983, "next_O_Å": 2.04, "between_those_O_Å": 2.63, "nearest_O's_metals": "Ga at 1.99 Å (4 O), Ga at 2.04 Å (4 O), Zn at 2.13 Å (4 O)", "Bader_charge_e": 0.61}]}, "end_over_the_start_eV": {"r²SCAN": 1.3, "HSE06": 1.31, "DD-PBE0": 1.3, "HISS": 1.28, "HSE06, relaxed": 1.31}, "barrier_eV": {"r²SCAN": 1.57, "HSE06": 1.6, "DD-PBE0": 1.61, "HISS": 1.64, "HSE06, relaxed": 1.6}, "barrier's_range_across_methods": {"eV": 0.06, "percent_of_their_mean": 4}, "zero-point_change_eV": -0.11, "rates": {"100 °C": {"prefactor_THz": 820.0, "log10_of_the_rate_per_second": {"r²SCAN": -6.3, "HSE06": -6.7, "DD-PBE0": -6.8, "HISS": -7.2, "HSE06, relaxed": -6.7}, "range_in_decades": 0.8, "H's_rate_over_D's": 5.3}, "250 °C": {"prefactor_THz": 230.0, "log10_of_the_rate_per_second": {"r²SCAN": -0.8, "HSE06": -1.1, "DD-PBE0": -1.2, "HISS": -1.4, "HSE06, relaxed": -1.1}, "range_in_decades": 0.6, "H's_rate_over_D's": 3.1}, "400 °C": {"prefactor_THz": 130.0, "log10_of_the_rate_per_second": {"r²SCAN": 2.3, "HSE06": 2.1, "DD-PBE0": 2.0, "HISS": 1.9, "HSE06, relaxed": 2.1}, "range_in_decades": 0.5, "H's_rate_over_D's": 2.4}}}, {"hop": "the proton moves to another O", "saddles_on_the_way": 2, "H_moves_Å": [2.1], "film's_change": {"furthest_move": "Zn by 1.31 Å", "move_over_0.5_Å": "1 Zn and 7 O", "bonds_broken": "1 In–O, 1 Ga–O and 2 Zn–O", "bonds_made": "1 In–O, 1 Ga–O and 3 Zn–O"}, "saddle": {"its_unstable_mode_moves_most": "H", "hydrogen": [{"nearest_O_Å": 1.212, "next_O_Å": 1.29, "between_those_O_Å": 2.35, "nearest_O's_metals": "Ga at 1.91 Å (4 O), Zn at 2.12 Å (4 O), In at 2.16 Å (5 O)", "Bader_charge_e": 0.6}], "atoms_within_3.5_Å_of_the_moving_H_xyz": "H 0.00 0.00 0.00; O -0.28 -0.29 -1.14; O -0.13 -0.48 1.19; Ga -1.08 -1.59 0.01; In 1.73 -0.45 -1.91; Ga 1.23 -0.86 2.34; Zn -0.73 1.25 -2.53; O 1.16 1.58 -2.24; O -2.83 -1.21 0.39; O -2.30 1.65 1.59; O 3.29 -0.01 -0.61; O -0.63 -3.29 -0.35; Zn -2.57 2.25 -0.22; O 2.17 -2.23 1.45", "imaginary_wavenumber_cm⁻¹": 1239}, "end": {"hydrogen_is": "a hydroxyl", "hydrogen": [{"nearest_O_Å": 0.973, "next_O_Å": 2.39, "between_those_O_Å": 2.59, "nearest_O's_metals": "Ga at 1.90 Å (4 O), In at 2.21 Å (5 O), Zn at 2.43 Å (4 O)", "Bader_charge_e": 0.59}]}, "end_over_the_start_eV": {"r²SCAN": 1.0, "HSE06": 1.1, "DD-PBE0": 1.1, "HISS": 1.12, "HSE06, relaxed": 1.1}, "barrier_eV": {"r²SCAN": 1.6, "HSE06": 1.7, "DD-PBE0": 1.73, "HISS": 1.8}, "barrier's_range_across_methods": {"eV": 0.2, "percent_of_their_mean": 11}, "zero-point_change_eV": -0.13, "rates": {"100 °C": {"prefactor_THz": 2400.0, "log10_of_the_rate_per_second": {"r²SCAN": -6.3, "HSE06": -7.6, "DD-PBE0": -8.0, "HISS": -8.9}, "range_in_decades": 2.6, "H's_rate_over_D's": 6.0}, "250 °C": {"prefactor_THz": 520.0, "log10_of_the_rate_per_second": {"r²SCAN": -0.7, "HSE06": -1.7, "DD-PBE0": -2.0, "HISS": -2.6}, "range_in_decades": 1.9, "H's_rate_over_D's": 3.1}, "400 °C": {"prefactor_THz": 270.0, "log10_of_the_rate_per_second": {"r²SCAN": 2.4, "HSE06": 1.7, "DD-PBE0": 1.5, "HISS": 1.0}, "range_in_decades": 1.5, "H's_rate_over_D's": 2.4}}, "notes": ["At the saddle, relaxing in HSE06 led to another structure, with a move of 0.7 Å, so that has no value."]}]}, {"charge": "−1", "start": {"hydrogen_is": "H on metal", "hydrogen": [{"nearest_O_Å": 2.59, "its_metals": "In at 1.75 Å (5 O)", "Bader_charge_e": -0.36}]}, "search": "22 relaxations at neighbouring places, 11 NEBs and 14 saddles", "ionising": "It can give electrons to the conduction band, as it becomes a hydroxyl. In r²SCAN the lowest such way found has its top 0.74 eV over the start. That is only an upper bound, and has no rate, since the band lies well over its true edge at this k-point. That way is lower than any hop that was found at this charge, so in r²SCAN it would probably ionise first.", "hops": [{"hop": "from H on metal to a hydroxyl", "saddles_on_the_way": 1, "H_moves_Å": [2.62], "film's_change": {"furthest_move": "O by 1.01 Å", "move_over_0.5_Å": "2 O", "bonds_broken": "1 In–O"}, "saddle": {"its_unstable_mode_moves_most": "H", "hydrogen": [{"nearest_O_Å": 1.606, "its_metals": "In at 1.75 Å (4 O)", "Bader_charge_e": -0.06}], "atoms_within_3.5_Å_of_the_moving_H_xyz": "H 0.00 0.00 0.00; O 0.10 0.01 1.60; In -0.89 -0.65 -1.36; Ga 1.18 -1.46 1.48; O -2.66 0.80 -0.53; Ga -1.52 -0.32 2.43; O 2.00 -2.50 0.15; O 0.18 -1.92 -2.68; O -0.07 -2.74 1.92; O -2.51 -2.08 -0.91", "imaginary_wavenumber_cm⁻¹": 572}, "end": {"hydrogen_is": "a hydroxyl", "hydrogen": [{"nearest_O_Å": 0.973, "next_O_Å": 2.33, "between_those_O_Å": 3.21, "nearest_O's_metals": "Ga at 1.92 Å (4 O), Ga at 1.96 Å (5 O)", "Bader_charge_e": 0.63}], "trapped_electrons": {"of_the_highest_filled_level": "In with 4 O has 32% (and gains 0.90 e), Ga with 4 O has 4% (and gains 0.06 e)", "closest_of_those_metals": "In–Ga at 3.26 Å, against 3.41 in the perfect film"}}, "end_over_the_start_eV": {"r²SCAN": -0.23, "HSE06": -0.3, "DD-PBE0": -0.21, "HISS": -0.06, "HSE06, relaxed": -0.3}, "barrier_eV": {"r²SCAN": 0.81, "HSE06": 0.77, "DD-PBE0": 0.81, "HISS": 0.89, "HSE06, relaxed": 0.77}, "barrier's_range_across_methods": {"eV": 0.12, "percent_of_their_mean": 15}, "zero-point_change_eV": -0.04, "rates": {"100 °C": {"prefactor_THz": 24.0, "log10_of_the_rate_per_second": {"r²SCAN": 2.5, "HSE06": 3.0, "DD-PBE0": 2.4, "HISS": 1.4, "HSE06, relaxed": 3.0}, "range_in_decades": 1.7, "H's_rate_over_D's": 1.8}, "250 °C": {"prefactor_THz": 18.0, "log10_of_the_rate_per_second": {"r²SCAN": 5.5, "HSE06": 5.9, "DD-PBE0": 5.4, "HISS": 4.7, "HSE06, relaxed": 5.8}, "range_in_decades": 1.2, "H's_rate_over_D's": 1.6}, "400 °C": {"prefactor_THz": 15.0, "log10_of_the_rate_per_second": {"r²SCAN": 7.1, "HSE06": 7.4, "DD-PBE0": 7.1, "HISS": 6.5, "HSE06, relaxed": 7.4}, "range_in_decades": 0.9, "H's_rate_over_D's": 1.5}}, "notes": ["At the end, in r²SCAN, the highest filled level lies over the conduction edge or within 0.3 eV of it, so in a larger cell the band may take its electrons."]}, {"hop": "H moves among the metals", "saddles_on_the_way": 1, "H_moves_Å": [3.76], "film's_change": {"furthest_move": "O by 0.76 Å", "move_over_0.5_Å": "1 O", "bonds_made": "1 In–O and 1 Zn–O"}, "saddle": {"its_unstable_mode_moves_most": "H", "hydrogen": [{"nearest_O_Å": 2.205, "its_metals": "In at 1.80 Å (5 O), Ga at 1.91 Å (4 O), In at 2.15 Å (4 O)", "Bader_charge_e": -0.44}], "atoms_within_3.5_Å_of_the_moving_H_xyz": "H 0.00 0.00 0.00; In -1.34 0.99 -0.68; Ga 0.70 0.15 1.77; In 1.52 -0.67 -1.37; O 1.88 -0.91 0.70; O -0.30 -0.14 -2.25; O -0.61 1.50 1.61; O -0.48 -1.12 2.38; O -2.97 -0.42 -0.38; In -2.27 -1.64 1.43; O 2.58 1.14 -1.72; O -1.74 -2.93 -0.11", "imaginary_wavenumber_cm⁻¹": 310}, "end": {"hydrogen_is": "H on metal", "hydrogen": [{"nearest_O_Å": 2.526, "its_metals": "In at 1.86 Å (6 O), In at 1.96 Å (5 O)", "Bader_charge_e": -0.45}]}, "end_over_the_start_eV": {"r²SCAN": 0.38, "HSE06": 0.42, "DD-PBE0": 0.43, "HISS": 0.5, "HSE06, relaxed": 0.41}, "barrier_eV": {"r²SCAN": 0.86, "HSE06": 0.86, "DD-PBE0": 0.89, "HISS": 0.97, "HSE06, relaxed": 0.85}, "barrier's_range_across_methods": {"eV": 0.11, "percent_of_their_mean": 13}, "zero-point_change_eV": 0.0, "rates": {"100 °C": {"prefactor_THz": 3.9, "log10_of_the_rate_per_second": {"r²SCAN": 1.0, "HSE06": 0.9, "DD-PBE0": 0.6, "HISS": -0.5, "HSE06, relaxed": 1.1}, "range_in_decades": 1.6, "H's_rate_over_D's": 1.2}, "250 °C": {"prefactor_THz": 4.3, "log10_of_the_rate_per_second": {"r²SCAN": 4.4, "HSE06": 4.3, "DD-PBE0": 4.1, "HISS": 3.3, "HSE06, relaxed": 4.4}, "range_in_decades": 1.1, "H's_rate_over_D's": 1.2}, "400 °C": {"prefactor_THz": 4.6, "log10_of_the_rate_per_second": {"r²SCAN": 6.3, "HSE06": 6.2, "DD-PBE0": 6.0, "HISS": 5.4, "HSE06, relaxed": 6.3}, "range_in_decades": 0.9, "H's_rate_over_D's": 1.3}}}]}], "note_on_the_runs": "A run of rough relaxations has up to four, with the time of all and the steps of the longest.", "run_times": ["rough r²SCAN relaxations of a search, in our DFT code, 11 runs (169 atoms): 94 to 594 s each on 8 vCPUs (AMD EPYC).", "rough r²SCAN bands, with their saddles and descents, in our DFT code, 34 runs (169 atoms): 203 to 2,104 s each on 8 vCPUs (AMD EPYC).", "r²SCAN saddle search and single point, in our DFT code, 6 runs (169 atoms): 275 to 431 s each on 8 vCPUs (AMD EPYC).", "single points in HSE06, DD-PBE0, HISS, with the search for lower states, in our DFT code, 9 runs (169 atoms): 42 to 69 s each on one H200.", "HSE06 saddle search and single point, in our DFT code, 5 runs (169 atoms): 31 to 106 s each on one H200.", "r²SCAN relaxation and single point, in our DFT code, 5 runs (169 atoms): 213 to 271 s each on 8 vCPUs (AMD EPYC, Intel Xeon).", "HSE06 relaxation and single point, in our DFT code, 5 runs (169 atoms): 23 to 28 s each on one H200.", "the whole cell's rough r²SCAN force constants, by finite differences, in our DFT code, 6 runs (169 atoms): 171 to 277 s each on one H200.", "single points in HSE06, DD-PBE0, HISS, with the search for lower states, in our DFT code (169 atoms): 45 s on one H100.", "the whole cell's rough r²SCAN force constants, by finite differences, in our DFT code (169 atoms): 217 s on one H100."]}